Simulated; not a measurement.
{"formula": "Ta4AlC3", "space_group": "P6_3/mmc", "property": "the bulk modulus, at the volume where the RPA's energy is least", "method": {"name": "the RPA on the bulk modulus, starting from the crystal as relaxed in r²SCAN", "program": "VASP 6.6.1; our DFT code", "by_quantity": ["bulk modulus: RPA"], "in_general": "Exact exchange plus correlation in the random-phase approximation (RPA), on r²SCAN's orbitals, at five volumes, without vibrations. The ground state's own method gives the curve's shape. Against measurements listed by Goldzak et al. (2022) and Levämäki et al. (2014), it missed on average by 2% for seven simple insulators, 4% for ten nonmagnetic transition metals and 7% for five soft metals. r²SCAN missed by 3, 8 and 6%. VASP gives the exchange and correlation energies, or our DFT code for a soft metal, and in a check the other repeats them. Our own scripts choose the cells, combine and extrapolate the runs, and fit the curve.", "caveats": ["VASP freezes the 4f shell of Ta, which can tilt the RPA's energy with the volume. In our tests at two volumes 15% apart, VASP favoured the smaller more than a second program, our DFT code, did, by 25 meV per atom in HfO₂, 11 in KTaO₃ and 15 in WO₃.", "The error allows for that.", "The error is judged from the energies' scatter and their changes with the settings, and from the error of the volume, on which a modulus depends steeply. It leaves out the RPA's own error.", "Two forms have this group. This is α, of the Ti₄AlN₃ type, and β is calculated apart."]}, "notes": ["VASP calculated the energy by the RPA, with exact exchange, on r²SCAN's orbitals, at 10.46, 11.56, 12.78, 14.12 and 15.61 Å³ per atom. The cell's shape changes as it does under a slight pressure in r²SCAN. At each volume, r²SCAN relaxed the atoms.", "VASP freezes the 4f shell of Ta, which can tilt the RPA's energy with the volume. In our tests at two volumes 15% apart, VASP favoured the smaller more than a second program, our DFT code, did, by 25 meV per atom in HfO₂, 11 in KTaO₃ and 15 in WO₃. The error allows for that.", "The error is judged from the energies' scatter and their changes with the settings, and from the error of the volume, on which a modulus depends steeply. It leaves out the RPA's own error. The calculations went as far as 36 k-points."], "structure": {"cell": {"a": 3.125, "c": 24.168}, "sites": [["Ta", "4e", 0, 0, 0.1574], ["Ta", "4f", "1/3", "2/3", 0.0553], ["Al", "2c", "1/3", "2/3", 0.25], ["C", "2a", 0, 0, 0], ["C", "4f", "1/3", "2/3", 0.6079]], "relaxed_in": "r²SCAN", "starting_structure": "a measured one from the Crystallography Open Database"}, "values": {"bulk_modulus_by_the_RPA_in_GPa": 246}, "notes_on_the_results": {"notes": ["Bulk modulus by the RPA: 246 ± 18 GPa, at zero pressure and without vibrations. That is at 12.70 Å³ per atom, where its energy is least.", "From the same cells r²SCAN gives 247 GPa, at its own 12.78 Å³ per atom. The two methods' own moduli differ by no more than the error, so this doesn't settle which is the larger.", "At those volumes the RPA's energy lies 425, 95, 0, 98 and 344 meV per atom above the lowest of them, and r²SCAN's figures are 459, 106, 0, 91 and 329.", "r²SCAN's curve is scaled and tilted to fit the RPA's energies, which scatter about it by 2.3 meV per atom. The symmetry is kept, so nothing here tests whether the crystal is stable."], "on_the_method": {"uncertainty_of_the_calculation": {"bulk modulus": "17 GPa"}}}, "run_times": {"this_calculation": ["Our DFT code, r²SCAN relaxation in a fixed cell, 7 runs (16 atoms, 512 k-points): from 22 s (3 steps) to 35 s (6 steps) on 16 vCPUs (AMD EPYC), summing to 3.5 min."]}}